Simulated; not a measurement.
{"formula": "Zr12TaIn3", "space_group": "P4/mmm", "property": "electric field gradients and quadrupole couplings", "method": {"name": "r²SCAN", "program": "dft", "known_error": "In our tests on 74 crystals, 83 quadrupole couplings of various elements lay typically 10% from the measured ones, and within 25% four times in five, though small ones can be far off."}, "notes": ["The gradients are for atoms at rest. Vzz is the tensor's principal value of largest size. A coupling is the size of eQVzz/h, for the isotope's tabulated quadrupole moment Q (Stone, IAEA, INDC(NDS)-0833, 2021). A site's number counts its element's sites in the structure's order.", "Spin–orbit coupling is left out, which can move the gradients at and beside Ta and In. In our tests it moved some heavy elements' by next to nothing, and Bi's in Bi₂Se₃ by over half."], "structure": {"cell": {"a": 4.462, "c": 17.92}, "sites": [["Zr", "1a", 0, 0, 0], ["Zr", "1b", 0, 0, 0.5], ["Zr", "2g", 0, 0, 0.2524], ["Zr", "4i", 0, 0.5, 0.122], ["Zr", "4i", 0, 0.5, 0.3756], ["Ta", "1c", 0.5, 0.5, 0], ["In", "1d", 0.5, 0.5, 0.5], ["In", "2h", 0.5, 0.5, 0.2497]], "relaxed_in": "r²SCAN", "starting_structure": "a calculated one from the Alexandria database"}, "values": {"sites": {"Zr1": {"Vzz_1e21_V_per_m2": 5.32, "asymmetry": 0.0, "isotope": "91Zr", "quadrupole_coupling_size_MHz": 22.7, "highest_NQR_line_MHz": 6.8}, "Zr2": {"Vzz_1e21_V_per_m2": -1.55, "asymmetry": 0.0, "isotope": "91Zr", "quadrupole_coupling_size_MHz": 6.61, "highest_NQR_line_MHz": 1.98}, "Zr3": {"Vzz_1e21_V_per_m2": -3.23, "asymmetry": 0.0, "isotope": "91Zr", "quadrupole_coupling_size_MHz": 13.7, "highest_NQR_line_MHz": 4.12}, "Zr4": {"Vzz_1e21_V_per_m2": -2.0, "asymmetry": 0.66, "isotope": "91Zr", "quadrupole_coupling_size_MHz": 8.49, "highest_NQR_line_MHz": 2.38}, "Zr5": {"Vzz_1e21_V_per_m2": -3.14, "asymmetry": 0.01, "isotope": "91Zr", "quadrupole_coupling_size_MHz": 13.4, "highest_NQR_line_MHz": 4.01}, "Ta": {"Vzz_1e21_V_per_m2": -15.2, "asymmetry": 0.0, "isotope": "181Ta", "quadrupole_coupling_size_MHz": 1164, "highest_NQR_line_MHz": 249}, "In1": {"Vzz_1e21_V_per_m2": 0.52, "asymmetry": 0.0, "Vzz_axis": "along c", "isotope": "115In", "quadrupole_coupling_size_MHz": 9.63, "highest_NQR_line_MHz": 1.61}, "In2": {"Vzz_1e21_V_per_m2": 2.55, "asymmetry": 0.0, "Vzz_axis": "along c", "isotope": "115In", "quadrupole_coupling_size_MHz": 47.5, "highest_NQR_line_MHz": 7.92}}}, "ground_state": {"method": "r²SCAN", "program": "dft", "energy_above_hull_meV_per_atom": 49, "magnetic_order": "none"}, "notes_on_the_results": {"notes": ["By Löwdin's projections, In1's p orbital along the axis of Vzz holds 0.90 electrons, and the two across it 0.90 each on average; In2's p orbital along the axis of Vzz holds 0.89 electrons, and the two across it 0.92 each on average. These counts move charge from anions to cations, so they compare only between sites with like neighbours, and to about 0.03 electron. In our tests an imbalance of under 0.2 electron followed the gradient poorly.", "At Zr1, Zr2, Zr3, Zr4, Zr5 and Ta, a coarser mesh of k-points may change the gradient by up to a quarter, or by 0.04 × 10²¹ V/m² where it is small."]}, "run_times": {"this_property": ["r²SCAN single point with electric field gradients (16 atoms, 588 k-points): 32 s on 16 vCPUs (Intel Xeon).", "r²SCAN single point with electric field gradients (16 atoms, 256 k-points): 48 s on 4 vCPUs (Intel Xeon).", "r²SCAN single point (16 atoms, 676 k-points): 38 s on 16 vCPUs (Intel Xeon).", "Together these used 22 vCPU-minutes."]}}